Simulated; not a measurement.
{"formula": "Pr5As2O10Cl", "space_group": "C2/m", "property": "electric field gradients and quadrupole couplings", "method": {"name": "r²SCAN", "program": "our DFT code", "known_error": "In our tests on 74 crystals, 83 quadrupole couplings of various elements lay typically 10% from the measured ones, and within 25% four times in five, though small ones can be far off."}, "notes": ["The gradients are for atoms at rest. Vzz is the tensor's principal value of largest size. A coupling is the size of eQVzz/h, for the isotope's tabulated quadrupole moment Q (Stone, IAEA, INDC(NDS)-0833, 2021). A site's number counts its element's sites in the structure's order.", "Any hyperfine field from the 4f moments of Pr is left out.", "The remaining notes are on the crystal's structure and ground state.", "Pr is calculated as trivalent, with its 4f electrons held in the core, so their moment and levels are left out. Its PAW file is pslibrary's, regenerated with an added f projector that was set by agreement with VASP.", "Pr's filled 4f level can really lie above the anions' bands, and narrow the gap greatly.", "The gap in r²SCAN is usually too narrow, unless a real 4f level lies inside it."], "caution": "Some of these results are doubtful; see the notes after them.", "values": {"sites": {"Pr1": {"Vzz_1e21_V_per_m2": null}, "Pr2": {"Vzz_1e21_V_per_m2": null}, "Pr3": {"Vzz_1e21_V_per_m2": null}, "As": {"Vzz_1e21_V_per_m2": -25.6, "asymmetry": 0.16, "isotope": "75As", "quadrupole_coupling_size_MHz": 192, "highest_NQR_line_MHz": 96.6}, "O1": {"Vzz_1e21_V_per_m2": 8.67, "asymmetry": 0.07, "isotope": "17O", "quadrupole_coupling_size_MHz": 5.37, "highest_NQR_line_MHz": 1.61}, "O2": {"Vzz_1e21_V_per_m2": -0.91, "asymmetry": 0.82, "isotope": "17O", "quadrupole_coupling_size_MHz": 0.561, "highest_NQR_line_MHz": 0.153}, "O3": {"Vzz_1e21_V_per_m2": 8.91, "asymmetry": 0.1, "isotope": "17O", "quadrupole_coupling_size_MHz": 5.51, "highest_NQR_line_MHz": 1.65}, "Cl": {"Vzz_1e21_V_per_m2": 3.76, "asymmetry": 0.93, "Vzz_axis": "at 75° to its shortest bond (to O)", "isotope": "35Cl", "quadrupole_coupling_size_MHz": 7.42, "highest_NQR_line_MHz": 4.21}}}, "structure": {"cell": {"a": 12.607, "b": 5.738, "c": 9.162, "beta": 116.93}, "sites": [["Pr", "2a", 0, 0, 0], ["Pr", "4i", 0.2515, 0, 0.8687], ["Pr", "4i", 0.5023, 0, 0.2944], ["As", "4i", 0.2165, 0, 0.3901], ["O", "4i", 0.3574, 0, 0.3936], ["O", "8j", 0.1197, 0.2539, 0.9158], ["O", "8j", 0.143, 0.2322, 0.2485], ["Cl", "2c", 0, 0, 0.5]], "relaxed_in": "r²SCAN", "starting_structure": "a calculated one from the Materials Project"}, "ground_state": {"method": "r²SCAN", "program": "our DFT code", "energy_above_hull_meV_per_atom": 0, "magnetic_order_without_4f_moments": "none"}, "notes_on_the_results": {"notes": ["In 10²¹ V/m², Vzz comes out as −8.82 (asymmetry 0.20) at Pr1, +15.2 (asymmetry 0.18) at Pr2 and −13.1 (asymmetry 0.77) at Pr3. That isn't given as a value, since the 4f electrons are frozen as a round shell, which leaves out their own gradient.", "By Löwdin's projections, Cl's p orbital along the axis of Vzz holds 1.83 electrons, and the two across it 1.87 each on average. These counts move charge from anions to cations, so they compare only between sites with like neighbours, and to about 0.03 electron. In our tests an imbalance of under 0.2 electron followed the gradient poorly.", "Where the asymmetry is near 1, Vzz's sign and axis say little."]}, "run_times": {"this_property": ["Our DFT code, r²SCAN single point with electric field gradients (18 atoms, 162 k-points): 12 s on 16 vCPUs (AMD EPYC).", "Our DFT code, r²SCAN single point (18 atoms, 162 k-points): 13 s on 16 vCPUs (AMD EPYC).", "Together these used 6.7 vCPU-minutes."]}}